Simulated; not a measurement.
{"formula": "C2H18CoN2O12S2", "space_group": "P-1", "property": "effective masses", "method": {"name": "r²SCAN+U+rVV10 without spin–orbit coupling or phonons, as the bare bands' conductivity masses, averaged over each edge's carriers at 300 K", "program": "The DFT code and BoltzTraP2 26.3.1"}, "notes": ["A carrier's mass is the harmonic mean over directions.", "The distance to the next band is the least at one k-point, among the states within 0.1 eV of the edge.", "A density-of-states mass is that of one band with both spins which would hold as many carriers.", "The moments are held in their order, which a real crystal may have lost at 300 K. Another order, even of nearly the same energy, can halve or double a heavy mass.", "Values are capped at 50 mₑ. A heavier mass is only rough, and the interpolation's noise can make it far too light.", "These masses can depend strongly on the U, and with the same U two codes differed by a quarter in one of our tests. Real carriers in such a crystal may hop as small polarons, which are left out.", "Coordinates of k are in the reciprocal axes of the conventional cell.", "The remaining notes are on the crystal's structure and ground state.", "In our tests on oxides, the gap in r²SCAN with a U missed measured ones by 0.5 eV on average, and was about as often too wide as too narrow.", "r²SCAN+U+rVV10 can choose the wrong magnetic order, or give one to a crystal that really has none."], "caution": "Some of these results are doubtful; see the notes after them.", "structure": {"cell": {"a": 6.762, "b": 6.949, "c": 7.18, "alpha": 75.03, "beta": 71.01, "gamma": 79.16}, "sites": [["N", "2i", 0.3173, 0.4927, 0.7602], ["H", "2i", 0.0455, 0.7551, 0.3485], ["H", "2i", 0.1641, 0.6253, 0.1867], ["H", "2i", 0.1964, 0.5934, 0.7204], ["H", "2i", 0.2461, 0.9562, 0.6277], ["H", "2i", 0.2543, 0.3755, 0.8752], ["H", "2i", 0.365, 0.3318, 0.5373], ["H", "2i", 0.4032, 0.9461, 0.7466], ["H", "2i", 0.4028, 0.5632, 0.8125], ["H", "2i", 0.4175, 0.6912, 0.3695], ["Co", "1a", 0, 0, 0], ["C", "2i", 0.4569, 0.4136, 0.584], ["S", "2i", 0.2054, 0.2181, 0.2537], ["O", "2i", 0.0036, 0.7419, 0.6026], ["O", "2i", 0.0687, 0.7483, 0.2079], ["O", "2i", 0.1758, 0.1767, 0.0707], ["O", "2i", 0.2583, 0.9231, 0.7648], ["O", "2i", 0.3206, 0.3973, 0.1855], ["O", "2i", 0.3282, 0.0449, 0.3489]], "relaxed_in": "r²SCAN+U+rVV10 (U = 2.3 eV on Co)", "starting_structure": "a measured one from the Crystallography Open Database"}, "values": {"electron_mass_mₑ": "over 50", "electron_masses_by_direction_mₑ": {"at 7° from c": "over 50", "at 11° from the normal to the bc plane": "over 50", "at 2° from the normal to the ac plane": "over 50"}, "electron_density_of_states_mass_mₑ": 20, "effective_density_of_conduction_states_at_300_K_per_cm3": 2.3e+21, "conduction_bottom_at": "zone-boundary point k = (0.5, 0.5, 0.5)", "distance_to_the_next_conduction_band_of_its_spin_eV": 1.04, "distance_to_the_conduction_bottom_of_the_other_spin_eV": 1.35, "hole_mass_mₑ": 22, "hole_masses_by_direction_mₑ": {"along c": 7.9, "at 23° from [11−1]": "over 50", "at 18° from [1−10]": "over 50"}, "hole_density_of_states_mass_mₑ": 10, "effective_density_of_valence_states_at_300_K_per_cm3": 8.3e+20, "valence_top_at": "zone-boundary point k = (0, 0.5, 0)", "distance_to_the_next_valence_band_of_its_spin_eV": 0.25, "distance_to_the_valence_top_of_the_other_spin_eV": 0.48}, "ground_state": {"method": "r²SCAN+U+rVV10", "program": "dft", "energy_above_hull_meV_per_atom": 50, "magnetic_order": "ferromagnetic", "kind_of_order_is_decided_in_this_method": false}, "notes_on_the_results": {"notes": ["Electrons, whose edge lies at the zone-boundary point k = (0.5, 0.5, 0.5): 270 mₑ at 7° from c, 950 at 11° from the normal to the bc plane and 5400 at 2° from the normal to the ac plane, with a harmonic mean of 600. Their density-of-states mass, that of one band with both spins which would hold as many carriers as all their valleys do, is 20.4 mₑ. At the edge's own wavevector, the next band of its spin lies 1.06 eV higher. Among the states within 0.1 eV of the edge, that vertical distance falls to about 1.04 eV. The other spin's edge lies about 1.35 eV higher.", "Holes, whose edge lies at the zone-boundary point k = (0, 0.5, 0): 7.91 mₑ along c, 170 at 23° from [11−1] and 270 at 18° from [1−10], with a harmonic mean of 22.1. Their density-of-states mass, that of one band with both spins which would hold as many carriers as all their valleys do, is 10.3 mₑ. At the edge's own wavevector, the next band of its spin lies 0.38 eV lower. Among the states within 0.1 eV of the edge, that vertical distance falls to about 0.25 eV. The other spin's edge lies about 0.48 eV lower.", "HSE06 puts the conduction bottom at zone-boundary point k = (0.5, 0, 0.5), so the electrons' masses may differ from these.", "The remaining notes are on the crystal's structure and ground state.", "The magnetic order is undecided, since the lowest states are too close to rank with confidence."], "on_the_method": {"known_error": "We have no test on magnets or on crystals of molecules or on bands as narrow as its electrons' and holes', whose masses depend strongly on the functional and the U, and whose real carriers often hop as small polarons."}}, "run_times": {"this_property": ["r²SCAN+U+rVV10 single point with band energies, 4 runs (37 atoms, 150 k-points, spin-polarised): from 31 s (bands at 92 k-points) to 55 s (bands at 320 k-points) on 16 vCPUs (AMD EPYC), summing to 3.0 min.", "BoltzTraP2, band interpolation and Boltzmann transport (37 atoms, 4 bands, 188 irreducible k-points): 3 s on 4 vCPUs (Intel Xeon).", "Together these used 47 vCPU-minutes."]}}